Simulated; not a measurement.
{"film": "amorphous In–Ga–Zn oxide (In:Ga:Zn = 2:2:1)", "defect": "one added H", "method": "Plane-wave PAW DFT in VASP 6.6.1, with the potentials In_d, Ga_d_GW, Zn, O and H, at 450 eV, in a periodic amorphous cell of about 72 metal atoms, made self-consistent at the one k-point (¼, ¼, ¼). Each run begins with a rough one in PBEsol, which in a charged cell gives a BRMIX warning, as it starts from neutral atoms. Every run is a single point at a structure that r²SCAN relaxed in our DFT code, in a cell that a learned potential had quenched. A defect's structure is a minimum from a search about one site. It needn't be the lowest there, nor its charge the stable one. The cell has one defect for about 100 O, and a uniform background cancels any charge. Its O are matched to the perfect film's by the least movement, which also names any vacant site, and a distance from the defect is from the nearest of that site and its H. r²SCAN and LAK are meta-GGAs, and HSE06 is a screened hybrid. A quadrupole coupling, as NMR sees it, is C_Q = eQV_zz/h, where V_zz is the largest principal value in size of the electric field gradient at the nucleus, with the atoms at rest and no spin. η is that tensor's asymmetry, from 0 to 1, and near 1 the sign of C_Q means little. Q is 2.85783 for ²H, −25.58 for ¹⁷O, 772 for ¹¹⁵In, 107 for ⁷¹Ga and 122 for ⁶⁷Zn, in mb (Pyykkö, Mol. Phys. 116, 1328, 2018), the last good to 8%. The cores are frozen, so their polarisation is left out. The atoms described are any H, any hydroxyl's O, the nearest metal to any H on metal and, where electrons are trapped, the nearby metal or pair of metals whose spheres gain most s electrons in r²SCAN. Beside an H, those must also match the metals that hold the electrons in our DFT code. If that leaves no O or no metal, the most changed one is added, which is that within 4 Å whose 1s level the defect moves most, up or down. In, Ga and Zn count as bonded to O within 2.65, 2.35 and 2.5 Å, and to H within 2.45, 2.2 and 2.25, and H to O within 1.3.", "film's_making": "The film is modelled by 8 cubic, periodic and stoichiometric cells of 168 atoms, with no surface and no hydrogen of their own. A learned potential cooled each from a melt, at 10 K/ps from 1,900 to 700 K, at no pressure. r²SCAN relaxed the cells to zero pressure, though a cube keeps a shear stress of about 1 GPa, and aged them: it put a vacancy (neutral, and +2) or a proton at each O, or a hydride beside each metal atom, relaxed, undid that and relaxed again, and kept any form that was over 0.04 eV lower with no O–O or metal–metal bond. A wider search can still find lower ones. A sputtered or ALD film isn't made so, and its structure may differ.", "known_errors": "Against PySCF's r²SCAN with all electrons in 11 small molecules, the gradients at In, Ga and Zn were on average 10 to 12% too small with the usual potentials, and 2 to 4% with semicore ones, which free the next s and p shells. With either they were about 4% too small at O, and 3% too large at H. In four cells of amorphous InGaZnO₄, semicore potentials raised In's by 10%, Ga's by 9% and Zn's by 4%. No value here is corrected for that. In five defects' cells with the usual potentials, a cutoff of 600 eV or four k-points moved an element's in r²SCAN by under 1% on average. No larger cell was tried, and no second code has repeated a film.", "lab_check": "Against seven measured couplings of Zn, Ga and O in crystalline oxides and hydroxides, r²SCAN's median miss was 20%, which misses our bar of 15%, LAK's 20% and HSE06's 18%. r²SCAN's were 20 to 26% too small at three Ga, 43% at the one Zn, and up to 17% too large at three O. With semicore potentials, which we tried afterwards, its median miss was 18%. We found none at In or H, or in a film.", "series": "Quadrupole couplings: added H atoms in amorphous In–Ga–Zn oxide (In:Ga:Zn = 2:2:1)", "cell": {"name": "cell 6, site 159", "atoms_with_no_defect": "In28 Ga28 Zn14 O98", "side_Å": 13.03, "film's_density_g/cm³": 5.88}, "charge": "−1", "hydrogen_is": "a hydroxyl", "atoms_within_4_Å_of_the_defect_or_described_below,_by_their_numbers_in_this_cell,_xyz_in_Å": "H 168: 0.00 0.00 0.00; O 126: -0.82 0.51 0.24; O 103: 1.16 -1.16 -0.09; In 4: -0.71 -2.52 -0.33; Ga 33: 2.05 -0.71 -1.63; In 24: -2.31 0.84 -1.30; O 121: 0.44 -0.03 2.86; In 10: 1.91 -1.15 1.87; O 128: -0.74 0.63 -2.74; In 22: -0.69 2.66 1.03; In 13: -1.69 -0.27 2.47; O 95: -1.28 -2.16 1.67; O 89: 1.87 1.07 -2.14; O 79: -1.50 2.82 -1.10; O 159: -2.33 1.64 1.82; In 15: 0.14 2.48 -2.35; O 82: 1.37 3.11 1.28; O 152: 1.32 -1.47 -3.17; O 141: 3.48 0.33 1.46; In 7: -0.66 -2.43 -3.07", "about_this_form": ["This form is a minimum in r²SCAN, but not in HSE06. Relaxing it in HSE06 in our DFT code led to another structure, with a move of 1.3 Å and a formation energy about 0.1 eV lower. All values here, HSE06's included, are at r²SCAN's structure.", "Its H is bonded as at charge +1, and metals nearby trap the two further electrons. Except in Ga-rich films with no In, such forms nearly always lie over their site's form at +1 in HSE06, even with the Fermi level at the conduction edge.", "The film doesn't go back once this defect is undone, so its changes include a lasting rearrangement."], "nuclei": [{"nucleus": "²H of atom 168", "is": "a hydroxyl's H", "neighbours_(and_how_many_O_each_metal_has)": "nearest O at 0.992 and 1.65 Å; its O has In at 2.17 Å (5 O), In at 2.30 Å (6 O), In at 2.52 Å (6 O)", "C_Q_MHz": {"r²SCAN": 0.207, "LAK": 0.205, "HSE06": 0.208}, "η": {"r²SCAN": 0.04, "LAK": 0.04, "HSE06": 0.04}}, {"nucleus": "¹⁷O of atom 126", "is": "a hydroxyl's O", "neighbours_(and_how_many_O_each_metal_has)": "In at 2.17 Å (5 O), In at 2.30 Å (6 O), In at 2.52 Å (6 O); H at 0.992 Å", "from_the_defect_Å": 0.99, "in_the_perfect_film": "In at 2.04 Å (5 O), In at 2.09 Å (5 O), Zn at 2.31 Å (6 O), In at 2.37 Å (6 O)", "moved_from_there_Å": 2.68, "in_the_perfect_film_in_r²SCAN": {"C_Q_MHz": -5.06, "η": 0.65}, "C_Q_MHz": {"r²SCAN": -4.18, "LAK": -4.4, "HSE06": -4.22}, "η": {"r²SCAN": 0.83, "LAK": 0.76, "HSE06": 0.84}}, {"nucleus": "¹¹⁵In of atom 4", "is": "a metal with a share of the trapped electrons", "neighbours": "O at 2.07, 2.12, 2.32 and 2.51 Å; nearest metal In at 2.74 Å", "from_the_defect_Å": 2.64, "in_the_perfect_film": "O at 2.04, 2.04, 2.09, 2.17 and 2.35 Å; nearest metal Zn at 3.26 Å", "moved_from_there_Å": 0.18, "s_electrons_gained_in_r²SCAN": 0.17, "in_the_perfect_film_in_r²SCAN": {"C_Q_MHz": -337, "η": 0.44}, "C_Q_MHz": {"r²SCAN": -468, "LAK": -481, "HSE06": -496}, "η": {"r²SCAN": 0.35, "LAK": 0.34, "HSE06": 0.34}}, {"nucleus": "¹¹⁵In of atom 7", "is": "a metal with a share of the trapped electrons", "neighbours": "O at 2.06, 2.14, 2.20 and 2.28 Å; nearest metal In at 2.74 Å", "from_the_defect_Å": 3.97, "in_the_perfect_film": "O at 2.06, 2.07, 2.14, 2.15, 2.37 and 2.45 Å; nearest metal Ga at 2.97 Å", "moved_from_there_Å": 0.48, "s_electrons_gained_in_r²SCAN": 0.08, "in_the_perfect_film_in_r²SCAN": {"C_Q_MHz": 341, "η": 0.42}, "C_Q_MHz": {"r²SCAN": -114, "LAK": 112, "HSE06": -118}, "η": {"r²SCAN": 0.85, "LAK": 0.88, "HSE06": 0.92}}], "other_atoms_within_4_Å": {"columns": "the atom (and its neighbours), its distance from the defect in Å, C_Q in MHz in the perfect film in r²SCAN, the same here in r²SCAN, LAK and HSE06, and η here in r²SCAN", "rows": ["O 103 (In2Ga) 1.65 5.07 -4.25 -4.04 -4.45 0.89", "Ga 33 (4 O) 2.72 14.8 11.6 11.5 12.1 0.23", "In 24 (5 O) 2.78 -202 269 264 283 0.66", "O 121 (In2Ga) 2.90 5.01 4.84 4.49 5.06 0.35", "In 10 (5 O) 2.91 171 198 194 209 0.94", "O 128 (In2Ga, was In2Ga2) 2.91 2.78 5.14 4.81 5.37 0.90", "In 22 (6 O, was 5 O) 2.94 -165 178 178 187 0.97", "In 13 (6 O, was 5 O) 3.00 -157 188 186 195 0.73", "O 95 (In4) 3.02 2.24 1.92 1.80 2.02 0.22", "O 89 (InGa2, was InGa3) 3.03 4.56 3.91 3.57 4.14 0.70", "O 79 (In3Zn, was In3) 3.38 5.18 -2.51 -2.51 -2.54 0.66", "O 159 (In2Ga) 3.38 4.73 4.44 4.11 4.66 0.36", "In 15 (5 O, was 6 O) 3.42 298 -267 -265 -284 0.71", "O 82 (In2Ga) 3.63 5.19 5.47 5.07 5.70 0.46", "O 152 (InGa2) 3.73 3.36 -2.78 -2.63 -2.91 0.71", "O 141 (In3Zn) 3.79 2.28 2.22 2.07 2.40 0.33"]}, "run_times": ["r²SCAN ground state, with core levels and field gradients, in VASP, 2 runs (168 to 169 atoms): 674 to 792 s each on 16 vCPUs (AMD EPYC, Intel Xeon).", "LAK ground state, with core levels and field gradients, in VASP (169 atoms): 1,124 s on 16 vCPUs (AMD EPYC).", "HSE06 ground state, with core levels and field gradients, in VASP (169 atoms): 2,980 s on 16 vCPUs (AMD EPYC)."]}